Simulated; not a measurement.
{"formula": "C12H4O2S5", "space_group": "P-1", "property": "spin–orbit splittings at the band edges", "method": {"name": "r²SCAN with spin–orbit coupling", "program": "dft", "known_error": "In our tests on 11 semiconductors with no atom heavier than tellurium, r²SCAN's split-off energies were typically 5% under the measured ones (in Carrier and Wei, arXiv:cond-mat/0403409), while its gaps are usually too narrow, and its spin splittings have had only one test against measurement (Sakano et al., arXiv:1205.3005)."}, "notes": ["The bands, and so the gap, were made self-consistent with spin–orbit coupling, with no atom moved.", "The crystal has an inversion, which with time reversal keeps every level twofold, so no band's spins are split.", "Coordinates of k are in the reciprocal axes of the conventional cell."], "caution": "The crystal's structure or ground state is in some doubt; see the notes after the results.", "structure": {"cell": {"a": 7.168, "b": 7.641, "c": 10.747, "alpha": 90.34, "beta": 86.43, "gamma": 85.2}, "sites": [["C", "2i", 0.1276, 0.4275, 0.3663], ["C", "2i", 0.149, 0.253, 0.3965], ["C", "2i", 0.1881, 0.149, 0.2879], ["C", "2i", 0.1932, 0.2431, 0.1785], ["C", "2i", 0.22, 0.1355, 0.0678], ["C", "2i", 0.2334, 0.9572, 0.091], ["C", "2i", 0.2658, 0.8552, 0.9812], ["C", "2i", 0.2729, 0.9606, 0.8745], ["C", "2i", 0.3028, 0.8601, 0.7632], ["C", "2i", 0.3217, 0.68, 0.7865], ["C", "2i", 0.3574, 0.5739, 0.6782], ["C", "2i", 0.3648, 0.6758, 0.574], ["H", "2i", 0.1017, 0.5402, 0.4275], ["H", "2i", 0.1364, 0.2041, 0.4907], ["H", "2i", 0.3779, 0.432, 0.6773], ["H", "2i", 0.3893, 0.634, 0.4779], ["O", "2i", 0.0499, 0.8386, 0.2957], ["O", "2i", 0.3926, 0.8381, 0.2934], ["S", "2i", 0.1513, 0.4624, 0.2088], ["S", "2i", 0.2172, 0.9211, 0.2546], ["S", "2i", 0.2433, 0.1817, 0.9119], ["S", "2i", 0.2995, 0.6335, 0.9442], ["S", "2i", 0.3286, 0.8974, 0.6059]], "relaxed_in": "r²SCAN+rVV10", "starting_structure": "a measured one from the Crystallography Open Database"}, "values": {"r²SCAN_gap_without_the_coupling_eV": 1.4, "r²SCAN_gap_with_the_coupling_eV": 1.4, "valence_top_at": "near k = (0, 0.42, 0.08)", "conduction_bottom_at": "zone-boundary point k = (0, 0, 0.5)", "valence_spin_splitting_meV": 0, "valence_spin_splitting_coefficient_α_eV_Å": 0, "conduction_spin_splitting_meV": 0, "conduction_spin_splitting_coefficient_α_eV_Å": 0}, "ground_state": {"method": "r²SCAN+rVV10", "program": "dft", "energy_above_hull_meV_per_atom": 327, "magnetic_order": "none"}, "notes_on_the_results": {"notes": ["Without the coupling, neither edge is a threefold level that lies clear of the other bands, so no split-off energy is given.", "The remaining notes are on the crystal's structure and ground state.", "In our tests on crystals of molecules, so narrow a gap in r²SCAN+rVV10 was typically 25 to 40% narrower than HSE06's, which may itself be too narrow."]}, "run_times": {"this_property": ["r²SCAN single point, 2 runs (46 atoms): 9 s (18 k-points) and 63 s (72 k-points) on 16 vCPUs (Intel Xeon).", "r²SCAN single point with band energies, 2 runs (46 atoms, 18 k-points): 19 s (bands at 15 k-points) and 44 s (bands at 72 k-points) on 16 vCPUs (Intel Xeon).", "r²SCAN+SOC single point with band energies (46 atoms, 18 k-points, with a search for the band edges over many further k-points): 45 s on 16 vCPUs (Intel Xeon).", "Together these used 48 vCPU-minutes."]}}